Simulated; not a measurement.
{"formula": "Rb3CaMn2Br9", "space_group": "P-3m1", "property": "altermagnetism and spin splitting", "method": {"name": "r²SCAN+U+rVV10 (U = 1.7 eV on Mn)", "program": "dft", "known_error": "Its classing of a given order agreed with a second analysis for all 137 antiferromagnets in our tests, so it is as sure as the calculated order and structure."}, "notes": ["In the calculated order, spins are opposed in all of the Mn–Mn pairs at 5.36 Å and in none at 7.67 Å. The real crystal's pattern can be another.", "The remaining notes are on the crystal's structure and ground state.", "In our tests on five chlorides and bromides, the gap in r²SCAN with a U was up to 1.5 eV too narrow.", "r²SCAN+U+rVV10 can choose the wrong magnetic order, or give one to a crystal that really has none."], "structure": {"cell": {"a": 7.666, "c": 9.41}, "sites": [["Rb", "1a", 0, 0, 0], ["Rb", "2d", "1/3", "2/3", 0.3275], ["Ca", "1b", 0, 0, 0.5], ["Mn", "2d", "1/3", "2/3", 0.8394], ["Br", "3e", 0.5, 0, 0], ["Br", "6i", 0.1715, 0.8285, 0.6746]], "relaxed_in": "r²SCAN+U+rVV10 (U = 1.7 eV on Mn)", "starting_structure": "a calculated one from the Alexandria database"}, "values": {"is_altermagnet": false, "largest_spin_moment_within_a_sphere_μB": 4.52}, "ground_state": {"method": "r²SCAN+U+rVV10", "program": "dft", "energy_above_hull_meV_per_atom": 29, "magnetic_order": "antiferromagnetic"}, "notes_on_the_results": {"notes": ["It isn't an altermagnet, since an inversion takes one spin's atoms to the other's, which makes the two spins' bands the same at every k-point. None of the orders that were searched is one."]}}